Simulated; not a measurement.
{"property": "hyperfine couplings of a paramagnetic defect, as ESR and ENDOR would see them", "host": "wurtzite AlN", "formula": "AlN", "defect": "Li on a site of Al next to O on a site of N", "symbol": "Li_Al–O_N", "charge": 1, "spin_S": "1", "method": "Every coupling is calculated by DFT, and not measured, in the plane-wave PAW program VASP 6.6.1 (a patched build), with the tensors as in Szász, Hornos, Marsman and Gali (Phys. Rev. B 88, 075202). Each is under its method's name: the screened hybrid HSE06; DD-PBE0, an unscreened hybrid with a share of 1/ε∞ = 0.236 of exact exchange (with ε∞ from r²SCAN in our DFT code); the meta-GGA r²SCAN; or the GGA PBEsol. With less exact exchange a trapped carrier tends to spread further. The cell has 160 sites, on r²SCAN's lattice from our DFT code, with the Γ point alone, a cutoff of 435 eV and the PAW files Al_GW, Li_sv_GW, N and O. The starting structure and the spin came from an earlier search over sites, shapes and spins, in r²SCAN and HSE06 in our DFT code. HSE06 relaxed it at that spin, aiming at forces under 0.05 eV/Å. Each method was then made self-consistent at that one structure and spin, from HSE06's orbitals. To show the one k-point's error, which is probably smaller in the hybrids, PBEsol was also run on a 2×2×2 Monkhorst–Pack mesh. The contact term includes VASP's perturbative term for the core's polarisation at N and O, which VASP finds with a GGA's potential in every method. It leaves out the frozen core's polarisation at Al. No zero-field splitting is given, since this method can't give one for spins on heavier atoms or on separate anions. The calculation is scalar-relativistic, with no spin–orbit coupling, and so has no g shift and no orbital term. It has no vibrations either. Nuclear spins, moments and abundances are from EasySpin's table, after Stone (IAEA INDC(NDS)-0658 and 0650).", "lab_check": "For nuclei other than transition-metal guests' own, the method passed its check against 73 measured couplings of 45 centres: HSE06's median error in a coupling's size was 7%, with 65 within 30%. DD-PBE0's was 7%, r²SCAN's 10% and PBEsol's 19%. HSE06's median error in 16 measured quadrupole couplings' sizes was 8%, and 58 of 71 centres had the point group of their source's model. Signs weren't checked, and many of the measured values were read from abstracts or from others' tables. Another 8 measured centres have no finished calculation.", "known_error": "In tests in HSE06 on a few centres, the largest coupling of the atom with the most spin changed by up to 7% in a cell twice as large (5 centres, in SiC, AlN, Si₃N₄ and HfO₂), by up to 3% with a higher cutoff and finer grids (9 centres), and by under 1% when relaxed further (10). In the first two of those tests, weaker couplings changed by up to 11% and 6%. All of those were at the Γ point. For five more centres in smaller cells of InGaZnO₄, In₂O₃ and ZnO, three of them at a mean-value point, the higher cutoff and finer grids changed none by over 4%. In narrower gaps the spin reaches further, and the errors are larger: for Se⁺ in Si, in PBEsol, 512 sites on a mesh changed the nearest Si's coupling by about 20%, and a weaker one by over a factor of two. Each PAW file was tested on a few small radicals or free ions, against all-electron X2C in PySCF in the same functional, with the coupling's operator by our own code. Each isotope below has VASP's error in a for the worst test with s-like spin, and for the worst with pure p or d spin, whose a comes from polarisation alone, where there was such a test. Those errors are percentages of the all-electron HSE06 value, and a positive one lies on the side away from zero. With p or d spin, much of r²SCAN's and PBEsol's difference from HSE06 in a is this error in the core's treatment, so b and the atoms' spins compare the functionals more fairly. The field gradients weren't tested in that way. Quadrupole couplings of B, Zn, Ga, Ge and In may be somewhat off. Searching 61 defects again, with three times the random moves, found a lower state at 7 of their 183 stable charges (4%).", "definitions": "Couplings are for H = S·A·I, with the state's whole spin S, and include the sign of the isotope's magnetic moment. The isotropic part a is the contact term. The axial part b is half of the dipolar principal value of largest size, so an axial tensor has a + 2b along its axis and a − b across it. At g = 2, 28.0 MHz splits a line by 1 mT. Vzz is the electric field gradient's principal value of largest size, and η is |Vxx − Vyy|/|Vzz|. In the methods other than HSE06, b and Vzz are from the principal values whose axes lie nearest to HSE06's. An atom's spin is the net spin, in electrons, of all the space that is nearer to it than to any other atom, so a vacancy's is shared among its neighbours. The parts by angular momentum are those within its PAW sphere, which misses much of a diffuse orbital and can take in some of a neighbour's. Places are in Å from the defect's middle. They and the axes are in the Cartesian frame of the primitive cell below. A small v is a vacancy.", "notes": ["Another state, with Sz = 0, was relaxed too, and in HSE06 lies 0.03 eV above this one. That one has opposed spins, and so is a mixture of spin states, whose own energies usually lie further apart.", "The quadrupole coupling of Al may be somewhat too small, through its PAW file.", "The quadrupole coupling of Li may be somewhat too large. "], "structure_in_HSE06": {"in_words": "One O lies on a 4-fold site of N, with 3 Al at 1.87 to 1.88 Å and 1 Li at 1.94 Å. One Li lies on a 4-fold site of Al, with 1 O at 1.94 Å and 3 N at 1.98 to 2.17 Å. Those two atoms are 1.94 Å apart.", "atoms_as_element_x_y_z_spin": ["O 0.79 -0.46 -0.31 0.00", "Li -0.79 0.46 0.31 0.08", "Al 2.24 0.52 0.35 0.00", "Al 0.67 -2.20 0.35 0.00", "Al 0.67 -0.39 -2.19 0.00", "N -0.92 0.53 2.29 0.13", "N -2.65 -0.47 -0.31 0.74", "N -0.92 2.54 -0.30 0.74"]}, "spin_on_all_atoms_by_element": {"HSE06": {"Al": 0.01, "Li": 0.08, "N": 1.91, "O": 0.0}, "DD-PBE0": {"Al": 0.01, "Li": 0.08, "N": 1.91, "O": 0.0}, "r²SCAN": {"Al": 0.0, "Li": 0.07, "N": 1.92, "O": 0.0}, "PBEsol": {"Al": 0.04, "Li": 0.07, "N": 1.89, "O": 0.0}, "PBEsol on the mesh": {"Al": 0.04, "Li": 0.07, "N": 1.88, "O": 0.0}}, "isotopes": {"⁷Li": {"I": "3/2", "γ/2π_MHz/T": 16.548, "Q_barn": -0.04, "natural_abundance_percent": 92.41, "tests_on_radicals": {"with s-like spin": {"all_electron_a_in_HSE06_MHz": 385, "VASP's_error_percent": {"HSE06": -5, "r²SCAN": -7, "PBEsol": -4}}}}, "¹⁷O": {"I": "5/2", "γ/2π_MHz/T": -5.774, "Q_barn": -0.0256, "natural_abundance_percent": 0.038, "tests_on_radicals": {"with s-like spin": {"all_electron_a_in_HSE06_MHz": -275, "VASP's_error_percent": {"HSE06": 3, "r²SCAN": 15, "PBEsol": 6}}, "with pure p spin": {"all_electron_a_in_HSE06_MHz": -58.8, "VASP's_error_percent": {"HSE06": 5, "r²SCAN": 69, "PBEsol": 19}}, "VASP's_error_in_b_in_HSE06_percent": 2}}, "¹⁴N": {"I": "1", "γ/2π_MHz/T": 3.078, "Q_barn": 0.02044, "natural_abundance_percent": 99.632, "tests_on_radicals": {"with s-like spin": {"all_electron_a_in_HSE06_MHz": 127, "VASP's_error_percent": {"HSE06": 2, "r²SCAN": 13, "PBEsol": 5}}, "with pure p spin": {"all_electron_a_in_HSE06_MHz": 26.2, "VASP's_error_percent": {"HSE06": 6, "r²SCAN": 67, "PBEsol": 22}}, "VASP's_error_in_b_in_HSE06_percent": 3}}, "²⁷Al": {"I": "5/2", "γ/2π_MHz/T": 11.103, "Q_barn": 0.1466, "natural_abundance_percent": 100.0, "tests_on_radicals": {"with s-like spin": {"all_electron_a_in_HSE06_MHz": 640, "VASP's_error_percent": {"HSE06": -1, "r²SCAN": -5, "PBEsol": 0}}, "with pure p spin": {"all_electron_a_in_HSE06_MHz": -118, "VASP's_error_percent": {"HSE06": 4, "r²SCAN": 11, "PBEsol": -4}}, "VASP's_error_in_b_in_HSE06_percent": 0}}}, "about_the_shells": "No symmetry was imposed on the runs. The approximate point group has those of the crystal's operations that keep the nearby atoms within 0.07 Å (0.2 Å in a flexible network, if its bonds match), and the main spins and their couplings within 15%, in HSE06 or on a mesh if one was run. Spins and tensors are averaged over it, since the supercell and its k-point often have less symmetry than the defect. Where they split like nuclei by more than that, the group found is too low. A shell is the nuclei of one element that lie about as far from the defect's middle and whose principal values match within about 5% of the largest, by symmetry or by chance. Its values are their mean, and its place, neighbours and axis are those of one of them. Only the defect's own atoms, those with the most spin and the most strongly coupled are given, and none that lies nearly as close to the defect's image in the next cell. The values are for one frozen structure, whose spin can be gathered on fewer atoms than ESR finds. A real centre that hops or tunnels between like distortions shows their average, and one on another of the host's sites may differ.", "approximate_point_group": "Cs", "shells": [{"nucleus": "⁷Li", "count": 1, "role": "the defect's own", "place_Å": "-0.79 0.46 0.31", "from_the_nearest_atom_with_the_most_spin_Å": 2.17, "neighbours": "1 O at 1.94 Å and 3 N at 1.98 to 2.17 Å", "spin_on_each_atom": {"HSE06": 0.079, "DD-PBE0": 0.079, "r²SCAN": 0.071, "PBEsol": 0.068, "PBEsol on the mesh": 0.07}, "spin_in_its_sphere_in_HSE06": {"p": 0.01}, "isotropic_a_MHz": {"HSE06": -1.2, "DD-PBE0": -1.33, "PBEsol": -5.47, "PBEsol on the mesh": -5.46}, "axial_b_MHz": {"HSE06": -1.72, "DD-PBE0": -1.71, "r²SCAN": -1.55, "PBEsol": -1.21, "PBEsol on the mesh": -1.22}, "principal_values_in_HSE06_MHz": [-4.65, 1.74, -0.69], "axis_of_b_in_HSE06": "-0.55 0.32 0.77", "quadrupole_coupling_eQVzz/h_MHz": {"HSE06": 0.22, "DD-PBE0": 0.22, "r²SCAN": 0.2, "PBEsol": 0.13, "PBEsol on the mesh": 0.14}, "η_in_HSE06": 0.79}, {"nucleus": "¹⁷O", "count": 1, "role": "the defect's own", "place_Å": "0.79 -0.46 -0.31", "from_the_nearest_atom_with_the_most_spin_Å": 3.45, "neighbours": "3 Al at 1.87 to 1.88 Å and 1 Li at 1.94 Å", "spin_on_each_atom": {"HSE06": 0.003, "DD-PBE0": 0.003, "r²SCAN": 0.003, "PBEsol": 0.004, "PBEsol on the mesh": 0.003}, "spin_in_its_sphere_in_HSE06": {"p": 0.003}, "isotropic_a_MHz": {"HSE06": 0.32, "DD-PBE0": 0.33, "r²SCAN": 0.23, "PBEsol": 0.24, "PBEsol on the mesh": 0.38}, "core's_part_of_a_in_HSE06_MHz": 0.24, "axial_b_MHz": {"HSE06": 0.23, "DD-PBE0": 0.23, "r²SCAN": 0.22, "PBEsol": 0.19, "PBEsol on the mesh": 0.12}, "principal_values_in_HSE06_MHz": [0.79, 0.25, -0.08], "axis_of_b_in_HSE06": "-0.18 0.10 0.98", "quadrupole_coupling_eQVzz/h_MHz": {"HSE06": 2.45, "DD-PBE0": 2.44, "r²SCAN": 2.41, "PBEsol": 2.4, "PBEsol on the mesh": 2.37}, "η_in_HSE06": 0.08}, {"nucleus": "¹⁴N", "count": 2, "role": "the one with the most spin in HSE06", "place_Å": "-2.65 -0.47 -0.31", "neighbours": "3 Al at 1.89 to 1.92 Å and 1 Li at 2.17 Å", "spin_on_each_atom": {"HSE06": 0.74, "DD-PBE0": 0.737, "r²SCAN": 0.681, "PBEsol": 0.558, "PBEsol on the mesh": 0.565}, "spin_in_its_sphere_in_HSE06": {"s": 0.016, "p": 0.486}, "isotropic_a_MHz": {"HSE06": 9.69, "DD-PBE0": 9.41, "r²SCAN": 19.5, "PBEsol": 6.18, "PBEsol on the mesh": 6.34}, "core's_part_of_a_in_HSE06_MHz": -17.0, "axial_b_MHz": {"HSE06": 17.2, "DD-PBE0": 17.2, "r²SCAN": 16.1, "PBEsol": 12.6, "PBEsol on the mesh": 12.8}, "principal_values_in_HSE06_MHz": [44.1, -7.68, -7.36], "axis_of_b_in_HSE06": "0.79 0.48 0.39", "quadrupole_coupling_eQVzz/h_MHz": {"HSE06": 5.61, "DD-PBE0": 5.59, "r²SCAN": 5.1, "PBEsol": 3.96, "PBEsol on the mesh": 4.04}, "η_in_HSE06": 0.01}, {"nucleus": "²⁷Al", "count": 2, "place_Å": "-2.53 3.25 0.39", "from_the_nearest_atom_with_the_most_spin_Å": 1.89, "neighbours": "4 N at 1.87 to 1.89 Å", "spin_on_each_atom": {"HSE06": -0.003, "DD-PBE0": -0.003, "r²SCAN": -0.005, "PBEsol": -0.001, "PBEsol on the mesh": -0.001}, "spin_in_its_sphere_in_HSE06": {"s": -0.003, "p": -0.005, "d": 0.004}, "isotropic_a_MHz": {"HSE06": -13.4, "DD-PBE0": -13.3, "r²SCAN": -13.0, "PBEsol": -10.3, "PBEsol on the mesh": -10.2}, "axial_b_MHz": {"HSE06": 0.46, "DD-PBE0": 0.46, "r²SCAN": 0.33, "PBEsol": 0.29, "PBEsol on the mesh": 0.3}, "principal_values_in_HSE06_MHz": [-14.0, -13.7, -12.5], "axis_of_b_in_HSE06": "0.81 -0.42 -0.41", "quadrupole_coupling_eQVzz/h_MHz": {"HSE06": 3.78, "DD-PBE0": 3.77, "r²SCAN": 3.27, "PBEsol": 2.83, "PBEsol on the mesh": 2.85}, "η_in_HSE06": 0.36}, {"nucleus": "²⁷Al", "count": 2, "place_Å": "0.69 3.25 0.39", "from_the_nearest_atom_with_the_most_spin_Å": 1.89, "neighbours": "4 N at 1.87 to 1.89 Å", "spin_on_each_atom": {"HSE06": -0.001, "DD-PBE0": -0.001, "r²SCAN": -0.003, "PBEsol": 0.002, "PBEsol on the mesh": 0.002}, "spin_in_its_sphere_in_HSE06": {"s": -0.003, "p": -0.005, "d": 0.004}, "isotropic_a_MHz": {"HSE06": -12.9, "DD-PBE0": -12.8, "r²SCAN": -12.5, "PBEsol": -9.62, "PBEsol on the mesh": -9.34}, "axial_b_MHz": {"HSE06": 0.67, "DD-PBE0": 0.67, "r²SCAN": 0.55, "PBEsol": 0.59, "PBEsol on the mesh": 0.58}, "principal_values_in_HSE06_MHz": [-13.8, -13.4, -11.5], "axis_of_b_in_HSE06": "0.85 0.32 0.41", "quadrupole_coupling_eQVzz/h_MHz": {"HSE06": 3.81, "DD-PBE0": 3.8, "r²SCAN": 3.26, "PBEsol": 2.78, "PBEsol on the mesh": 2.78}, "η_in_HSE06": 0.4}, {"nucleus": "²⁷Al", "count": 2, "place_Å": "-2.47 -0.38 -2.21", "from_the_nearest_atom_with_the_most_spin_Å": 1.92, "neighbours": "4 N at 1.87 to 1.92 Å", "spin_on_each_atom": {"HSE06": 0.002, "DD-PBE0": 0.002, "r²SCAN": 0.0, "PBEsol": 0.004, "PBEsol on the mesh": 0.004}, "spin_in_its_sphere_in_HSE06": {"s": -0.003, "p": -0.003, "d": 0.004}, "isotropic_a_MHz": {"HSE06": -11.9, "DD-PBE0": -11.8, "r²SCAN": -11.9, "PBEsol": -9.17, "PBEsol on the mesh": -9.32}, "axial_b_MHz": {"HSE06": 0.98, "DD-PBE0": 0.98, "r²SCAN": 0.83, "PBEsol": 0.79, "PBEsol on the mesh": 0.81}, "principal_values_in_HSE06_MHz": [-13.0, -12.7, -9.95], "axis_of_b_in_HSE06": "-0.22 -0.10 0.97", "quadrupole_coupling_eQVzz/h_MHz": {"HSE06": 6.25, "DD-PBE0": 6.25, "r²SCAN": 5.66, "PBEsol": 5.03, "PBEsol on the mesh": 5.04}, "η_in_HSE06": 0.14}, {"nucleus": "¹⁴N", "count": 1, "place_Å": "-0.92 0.53 2.29", "from_the_nearest_atom_with_the_most_spin_Å": 3.28, "neighbours": "3 Al at 1.86 Å and 1 Li at 1.98 Å", "spin_on_each_atom": {"HSE06": 0.134, "DD-PBE0": 0.137, "r²SCAN": 0.18, "PBEsol": 0.219, "PBEsol on the mesh": 0.228}, "spin_in_its_sphere_in_HSE06": {"s": 0.005, "p": 0.097}, "isotropic_a_MHz": {"HSE06": 5.15, "DD-PBE0": 5.05, "r²SCAN": 7.47, "PBEsol": 4.23, "PBEsol on the mesh": 4.73}, "core's_part_of_a_in_HSE06_MHz": -3.39, "axial_b_MHz": {"HSE06": 2.9, "DD-PBE0": 2.95, "r²SCAN": 3.89, "PBEsol": 4.5, "PBEsol on the mesh": 4.77}, "principal_values_in_HSE06_MHz": [11.0, 2.89, 1.62], "axis_of_b_in_HSE06": "0.22 -0.13 0.97", "quadrupole_coupling_eQVzz/h_MHz": {"HSE06": 0.64, "DD-PBE0": 0.66, "r²SCAN": 0.96, "PBEsol": 1.23, "PBEsol on the mesh": 1.31}, "η_in_HSE06": 0.4}, {"nucleus": "¹⁴N", "count": 2, "place_Å": "0.65 5.02 -0.24", "from_the_nearest_atom_with_the_most_spin_Å": 2.93, "neighbours": "4 Al at 1.88 to 1.90 Å", "spin_on_each_atom": {"HSE06": 0.04, "DD-PBE0": 0.04, "r²SCAN": 0.046, "PBEsol": 0.053, "PBEsol on the mesh": 0.051}, "spin_in_its_sphere_in_HSE06": {"s": 0.002, "p": 0.03}, "isotropic_a_MHz": {"HSE06": 1.3, "DD-PBE0": 1.26, "r²SCAN": 1.71, "PBEsol": 0.79, "PBEsol on the mesh": 0.92}, "core's_part_of_a_in_HSE06_MHz": -1.1, "axial_b_MHz": {"HSE06": 1.19, "DD-PBE0": 1.19, "r²SCAN": 1.33, "PBEsol": 1.4, "PBEsol on the mesh": 1.35}, "principal_values_in_HSE06_MHz": [3.67, 0.12, 0.11], "axis_of_b_in_HSE06": "0.54 0.84 -0.01", "quadrupole_coupling_eQVzz/h_MHz": {"HSE06": 0.19, "DD-PBE0": 0.19, "r²SCAN": 0.21, "PBEsol": 0.24, "PBEsol on the mesh": 0.21}, "η_in_HSE06": 0.43}], "agreement_between_methods": {"about": "Each is against HSE06. The overlap is 1 − Σ|s − s′|/Σ(|s| + |s′|) over all atoms, and is 1 where their spins are the same. The counts and the mean are over the shells above that have a principal value of 5 MHz or more in HSE06, and the mean is of the changes' sizes, in the principal value whose axis lies nearest to that of HSE06's largest. DD-PBE0 has nearly HSE06's share of exact exchange in this host, so their agreement is little test.", "DD-PBE0": {"overlap_of_the_atoms'_spins": 1.0, "shells_with_the_same_sign_of_a": "5 of 5", "same_strongest_shell": true, "mean_change_in_the_largest_principal_value_percent": 1}, "r²SCAN": {"overlap_of_the_atoms'_spins": 0.93, "shells_with_the_same_sign_of_a": "5 of 5", "same_strongest_shell": true, "mean_change_in_the_largest_principal_value_percent": 13}, "PBEsol": {"overlap_of_the_atoms'_spins": 0.81, "shells_with_the_same_sign_of_a": "5 of 5", "same_strongest_shell": true, "mean_change_in_the_largest_principal_value_percent": 25}}, "host_crystal": {"space_group": "P6_3mc", "primitive_cell_Å": ["3.1071 0.0000 0.0000", "-1.5536 2.6908 0.0000", "0.0000 0.0000 4.9789"], "supercell_matrix": [[-4, 0, 0], [1, -2, 2], [2, 5, 0]], "nearest_image_Å": 12.4}, "run_times": ["a rough start in PBEsol or PBEsol+U, an HSE06 relaxation, and the couplings in HSE06 and then in the three other methods, and in PBEsol on a mesh, in VASP (160 atoms): 3,483 s on 16 vCPUs (AMD EPYC).", "a rough start in PBEsol or PBEsol+U and an HSE06 relaxation of the other state, in VASP (160 atoms): 628 s on 16 vCPUs (AMD EPYC)."]}